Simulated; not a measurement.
{"formula": "ScPtIn", "space_group": "P-62m", "property": "surface energy and work function", "of": {"face": "(1 0 -1 0)", "terminations": ["ScPtIn, with In at 1.78 Å beneath it as cut", "In, with Pt at 0.40 Å beneath it as cut"]}, "method": {"name": "r²SCAN on a slab", "program": "dft", "known_error": "In our r²SCAN tests, work functions were 0.2 eV too low on average and up to 0.7 (37 faces of 16 crystals), and five elements' mean surface energies within 21% of measurement; compounds' are untested."}, "notes": ["The surface stress is rough: in our test on one face of a metal, it went from 0.8 to 1.9 N/m with the mesh and the thickness.", "The slab's two sides differ, so its energy and stress are their means, and any pair of numbers is in the order of the terminations.", "The slab is bare and stoichiometric. A learned potential (PET-OMat) chose its cut and starting positions, from which r²SCAN relaxed it, with its middle held. A reconstruction may have been missed, and no other thickness was tried.", "The values leave out spin–orbit coupling."], "caution": "The crystal's structure or ground state is in some doubt; see the notes after the results.", "values": {"mean_surface_energy_J_per_m2": 1.48, "work_function_eV": [4.06, 4.41], "mean_tensile_surface_stress_averaged_over_directions_N_per_m": 1.3, "outer_atoms_move_out_from_slab_middle_A": [{"In": 0.32, "Pt": -0.18, "Sc": -0.32}, {"In": 0.22}]}, "structure": {"cell": {"a": 7.562, "c": 3.527}, "sites": [["Sc", "3f", 0.3994, 0, 0], ["Pt", "1a", 0, 0, 0], ["Pt", "2d", "1/3", "2/3", 0.5], ["In", "3g", 0.7274, 0, 0.5]], "relaxed_in": "r²SCAN", "starting_structure": "a calculated one from the Materials Project", "slab": {"atoms": 18, "thickness_A": 13.1, "surface_cell": {"a": 3.53, "b": 7.56, "gamma": 90.0}}}, "ground_state": {"method": "r²SCAN", "program": "dft", "energy_above_hull_meV_per_atom": 0, "magnetic_order": "none"}, "notes_on_the_results": {"notes": ["The cut breaks 15.0 Sc–In (3.20 Å), 11.2 Pt–In (2.71 to 2.78 Å) and 11.2 Sc–Pt (2.91 to 3.02 Å) bonds per nm², for the two new faces together.", "Another cut of this face gives 1.45 J/m².", "The remaining notes are on the crystal's structure and ground state.", "Learned potentials relaxed some other structures of this formula and put them higher, and DFT didn't calculate them, so one may still be lower."]}, "run_times": {"this_property": ["The learned potential PET-OMat, first guess at the structure, which DFT may not use (9 atoms): 13 s on 4 vCPUs (AMD EPYC).", "The learned potential PET-OMat, screening and relaxations of candidate slabs, 3 runs (at most 112 atoms): from 37 s (1 face) to 3.3 min (10 faces) on 16 vCPUs (AMD EPYC), summing to 5.0 min.", "r²SCAN relaxation in a fixed cell, 6 runs (cell with vacuum): from 36 s (27 atoms, 33 k-points, 4 steps) to 5.7 min (72 atoms, 15 k-points, 6 steps) on 16 vCPUs (AMD EPYC), summing to 10 min.", "r²SCAN single point, 8 runs: from 40 s (27 atoms, 80 k-points, cell with vacuum) to 4.3 min (72 atoms, 28 k-points, cell with vacuum) on 16 vCPUs (AMD EPYC), summing to 13 min.", "r²SCAN single point, 3 runs (9 atoms): from 2.0 min (1,280 k-points) to 2.3 min (1,440 k-points) on 4 vCPUs (AMD EPYC), summing to 6.3 min.", "Together these used 8.0 vCPU-hours.", "These runs were for 6 cuts of its faces together."]}}